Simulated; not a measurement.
{"formula": "FrCdCmSe3", "space_group": "Cmcm", "property": "band gap", "method": {"name": "HSE06, without phonons or spin–orbit coupling, but for the values that name the coupling", "program": "dft", "known_error": "We have no test on such magnets, and in our tests on four magnetic dioxides of actinides HSE06 missed the measured gap by 0.3 eV on average."}, "notes": ["Whether the gap is direct is judged in the zone of the magnetic cell, which is twice as large as the crystal's primitive cell and folds its bands.", "That is with the moments along c, and is only an estimate, since a magnet's band edges may be other states in the two methods.", "The remaining notes are on the crystal's structure and ground state.", "Nearly all the compounds of Cm and Fr from which the hull is built are copies of like elements' compounds, so a missing competing phase is likelier than usual.", "r²SCAN+rVV10 can choose the wrong magnetic order, or give one to a crystal that really has none."], "caution": "The crystal's structure or ground state is in some doubt; see the notes after the results.", "structure": {"cell": {"a": 4.318, "b": 16.114, "c": 11.257}, "sites": [["Fr", "4c", 0, 0.2578, 0.25], ["Cd", "4c", 0, 0.542, 0.25], ["Cm", "4a", 0, 0, 0], ["Se", "4c", 0, 0.9424, 0.25], ["Se", "8f", 0, 0.3798, 0.5476]], "relaxed_in": "r²SCAN+rVV10", "starting_structure": "a guess, made by putting other elements into another crystal's structure, with its cell estimated from like compounds, by learned potentials and a fit to DFT's volumes"}, "values": {"band_gap_eV": 2.88, "gap_type": "direct", "least_direct_gap_eV": 2.88, "band_gap_with_spin_orbit_eV": 2.69}, "ground_state": {"method": "r²SCAN+rVV10", "program": "dft", "energy_above_hull_meV_per_atom": 0, "band_gap_eV": 2.43, "band_gap_with_spin_orbit_eV": 2.23, "magnetic_order": "antiferromagnetic"}, "notes_on_the_results": {"notes": ["The gap with spin–orbit coupling is HSE06's, less the 0.19 eV that the coupling takes from the gap in r²SCAN+rVV10 on this structure.", "The remaining notes are on the crystal's structure and ground state.", "The ground state's band edges weren't searched for again with spin–orbit coupling, so its gap with that may be too wide."]}, "run_times": {"this_property": ["HSE06 single point with band energies (24 atoms, 6 k-points, bands at 3 k-points, spin-polarised): 9.6 min on 32 vCPUs (Intel Xeon).", "PBEsol+U single point (24 atoms, 4 k-points, spin-polarised): 41 s on 4 vCPUs (Intel Xeon).", "HSE06 single point (24 atoms, 6 k-points, spin-polarised): 5.1 min on 32 vCPUs (Intel Xeon).", "Together these used 7.9 vCPU-hours."]}}